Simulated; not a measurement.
{"title": "the dangling bond of (*C)₃Si• taking F from CH₂F₂, on 4H-SiC(0001), with one H on each top Si atom", "sort": "a dangling bond's halogenation", "process": "chemical etching, by neutral molecules or atoms in a vacuum, with no ions, light or solvent", "equation": "(*C)₃Si• + CH₂F₂(g) → (*C)₃SiF + CH₂F(g)", "notation": "A star marks an atom that is bound to the rest of the solid, a dot a dangling bond, and (g) one molecule or atom in the gas.", "surface": "4H-SiC(0001), with one H on each top Si atom. On the reacting Si atom, H was taken off, which leaves a dangling bond.", "molecules": ["CH₂F₂, difluoromethane"], "series": [{"series": "A dangling bond takes a halogen from a molecule (the surface: 4H-SiC(0001), with one H on each top Si atom; the site: 1; the atom's end groups: none; the atom's bonds to the solid: 3)", "what_changes": "the etchant", "here": "CH₂F₂"}, {"series": "A dangling bond takes a halogen from a molecule (the etchant: CH₂F₂; the atom's end groups: none; the atom's bonds to the solid: 3)", "what_changes": "the surface and its site", "here": "4H-SiC(0001), with one H on each top Si atom; site 1; (*C)₃Si"}], "method": {"slab": "The slab was cut from the bulk crystal, with 4 bilayers and an H-capped back. The lowest bilayer and its H are held. For this record DFT relaxed all but the 36 held atoms of the slab's 119 (Si₄₈C₄₈H₂₃), in a periodic cell of 10.65 by 10.65 Å at 120° (0.98 nm²) that is 27.5 Å high. The cell's sides and the held atoms' places were set beforehand, with our DFT code, another plane-wave PAW code.", "dft": "Plane-wave PAW DFT in VASP 6.6.1, with a cutoff of 500 eV, the Γ point alone, Gaussian smearing of 0.01 eV and a dipole correction. Each gas is one molecule in a box, at the same cutoff. The PAW datasets are VASP's C_GW_new, F_GW_new, H_GW and Si, whose projectors are applied in real space on slabs. Structures were converged on r²SCAN+rVV10's own forces, to 0.03 eV/Å unless a doubt says otherwise, by our optimiser, in which a learned potential only chooses the next point. Each energy is then a single point from a fresh start, with its total moment held at a whole number. Where a closed shell on a slab had orbitals that polarise easily, or a narrow gap, a start with opposed moments was tried too, and a triplet if that won, if the gap was narrow or, in r²SCAN+rVV10, if one atom had filled and empty levels close together. A molecule with a small gap was tried at other total moments. Other methods began from r²SCAN+rVV10's moments, and on a slab kept an open shell's total. The lowest state is given, and that search can miss a lower one. The values in HSE06-D3(BJ), rev-vdW-DF2 and RPBE are such single points on r²SCAN+rVV10's structures, and not those methods' own minima or saddles. RPBE has no dispersion term, so can put a state that dispersion binds, as it does a large adsorbed molecule, far too high. The values on a finer k-mesh are single points on the same structures. Short launches in RPBE start each run, seed its spins, and print the charges of r²SCAN+rVV10's orbitals, which they then hold still. Their energies and forces, of which VASP can warn, aren't used. HSE06's exact exchange is on VASP's coarser grid (PRECFOCK = Fast), which by an estimate puts about 1% of such cases off by 0.02 to 0.05 eV, or over 10% of a small value.", "search": "Paths were searched with the potential PET-MAD (PET-MAD-S 1.6, learned from r²SCAN without spin), with D3(BJ) added. From 1 choice of reacting atoms it relaxed 112 poses with the bonds half made, tried to climb from 16 of them to saddles, and drove the bonds from 10 other starts, and found 24 paths, repeats included. 3 of the lowest paths were then tried in DFT. The record gives one that runs downhill from the gas if there is one, and otherwise the lowest, preferring those without side reactions. Each saddle has a negative curvature in DFT, and was followed down on both sides. A lower path, or another reaction altogether, may exist. Any barrier between the gas and the path's start wasn't searched for in DFT. Beside those counts, a second search from 38 new starts, with another learned potential, offered DFT one further path. The path that is given came from it. The lowest product was also sought by a second search, from new starts.", "clusters": "A value “on a cluster” is the slab's in HSE06-D3(BJ), plus the named method's less HSE06-D3(BJ)'s on C4H11F2Si, which is cut from each structure around the reacting atoms, with H on its 9 cut bonds. A gas is its own cluster. Those runs are PySCF's, all-electron and scalar-relativistic (X2C), with density fitting and no counterpoise correction. The functionals are in x2c-TZVPPall with added diffuse functions, and the VV10 and rVV10 terms are evaluated on densities that were converged without them. CCSD(T) is on restricted Hartree–Fock orbitals in x2c-TZVPPall, with a frozen core, and without the empty natural orbitals that MP2 and HSE06 hardly fill. MP2 adds those orbitals and the step to x2c-QZVPPall with diffuse functions, without extrapolating. Whatever the cluster leaves out, such as most of a molecule's binding by dispersion, stays the hybrid's. As a test of the cut, the change from r²SCAN+rVV10 to HSE06-D3(BJ) in the barrier differs by 0.01 eV between cluster and slab, or 2% of that value. In six steps of deposition, ωB97M-V's values on a cluster lay a mean 0.07 eV (6%) from its values on the whole slab in our DFT code, mostly binding more, and 0.19 eV (25%) for one adsorption.", "zero_point_terms": "They are harmonic, from the vibrations of 9 atoms at and around the reacting bonds, with all the others held. DFT's are from central differences of 0.03 Å, which soften the turning of an X–H, so that a free H₂'s or HF's reads up to about 200i cm⁻¹. "}, "known_errors": ["For five abstractions of H from silanes and germane by H or Br atoms in the gas, whose measured activation energies are 0.03 to 0.22 eV, r²SCAN+rVV10 and HSE06-D3(BJ) gave no barrier, and CCSD(T) on r²SCAN+rVV10's paths was 67% too low, so all missed our mark. These checks, and any counts of repeated searches, are from calculations in our DFT code, another code. The quickest 26 of 28 steps that were searched afresh in both codes had the same sort of outcome, though in one a search found only a part of the path. Their r²SCAN+rVV10 barriers and other energies differed by a mean 0.018 eV (under 2%), and by at most 0.05 eV but for two reaction energies (0.13 and 0.28 eV), whose searches probably found different products. The other 2 weren't compared.", "In a random 44 steps with a whole barrier, a harder search from another seed moved that by a mean 0.04 eV (3%), and lowered no highest saddle by over 0.05 eV, but in two it found only a barrier 0.3 or 0.5 eV (5 or 48%) higher. Of eight with a partial or stray path, it lowered one by 1.05 eV (75% of those barriers' mean). Of 11 with no barrier, it gave a saddle in one. ", "Energies are electronic ones, extrapolated to no smearing, with no zero-point, thermal or entropy terms and no spin–orbit coupling. They hold for this slab and coverage, and the slab's size wasn't varied for this case."], "doubts": ["Semilocal DFT spreads an unpaired electron too widely, which usually lowers a radical's barriers, and can remove them."], "reacting_bonds": {"mechanism_searched": "The reacting Si atom takes F from the molecule, whose rest leaves as a radical. Its taking H instead wasn't searched, and may be easier.", "site_and_mechanism": "directly", "bonds_to_form": ["Si85–F123"], "bonds_to_break": ["F123–C120"]}, "outcome": "One saddle was found on the path.", "values": [{"quantity": "barrier", "definition": "The energy of the saddle less that of the path's start.", "eV": {"r²SCAN+rVV10": 0.79, "CCSD(T) on a cluster": 1.18, "HSE06-D3(BJ)": 0.99, "rev-vdW-DF2": 0.63, "RPBE": 0.85, "ωB97M-V on a cluster": 1.0, "r²SCAN+rVV10 on a finer k-mesh": 0.81}, "agreement": "The slab's 3 methods with dispersion span 0.36 eV, or 46% of r²SCAN+rVV10's value.", "zero_point_term_to_add_eV": {"r²SCAN+rVV10": -0.08}}, {"quantity": "saddle's energy from the gas", "definition": "The energy of the saddle less that of the reactants apart. It's negative where the saddle lies below the gas's level.", "eV": {"r²SCAN+rVV10": 0.64, "CCSD(T) on a cluster": 1.05, "HSE06-D3(BJ)": 0.84, "rev-vdW-DF2": 0.49, "RPBE": 0.9, "ωB97M-V on a cluster": 0.87, "r²SCAN+rVV10 on a finer k-mesh": 0.67}, "agreement": "The slab's 3 methods with dispersion agree on the sign, and span 0.35 eV, or 55% of r²SCAN+rVV10's value. RPBE, without dispersion, has the same sign as r²SCAN+rVV10.", "zero_point_term_to_add_eV": {"r²SCAN+rVV10": -0.06}}, {"quantity": "reverse barrier", "definition": "The energy of the saddle less that of the path's end.", "eV": {"r²SCAN+rVV10": 2.28, "CCSD(T) on a cluster": 2.75, "HSE06-D3(BJ)": 2.36, "rev-vdW-DF2": 1.87, "RPBE": 2.02, "ωB97M-V on a cluster": 2.58, "r²SCAN+rVV10 on a finer k-mesh": 2.31}, "agreement": "The slab's 3 methods with dispersion span 0.49 eV, or 21% of r²SCAN+rVV10's value.", "zero_point_term_to_add_eV": {"r²SCAN+rVV10": 0.06}}, {"quantity": "largest rise", "definition": "Each method's own largest rise from one state to a later one, between the reactants and the products, among the states that it calculated. In r²SCAN+rVV10 it's from the path's start to the saddle.", "eV": {"r²SCAN+rVV10": 0.79, "CCSD(T) on a cluster": 1.18, "HSE06-D3(BJ)": 0.99, "rev-vdW-DF2": 0.63, "RPBE": 0.9, "ωB97M-V on a cluster": 1.0, "r²SCAN+rVV10 on a finer k-mesh": 0.81}, "agreement": "The slab's 3 methods with dispersion span 0.36 eV, or 46% of r²SCAN+rVV10's value.", "zero_point_term_to_add_eV": {"r²SCAN+rVV10": -0.08}}, {"quantity": "adsorption energy", "definition": "The energy of the path's start less that of the reactants apart. It's negative where the gas binds, before it reacts. Only places near the reacting sites were searched.", "eV": {"r²SCAN+rVV10": -0.15, "CCSD(T) on a cluster": -0.14, "HSE06-D3(BJ)": -0.14, "rev-vdW-DF2": -0.14, "RPBE": 0.05, "ωB97M-V on a cluster": -0.13, "r²SCAN+rVV10 on a finer k-mesh": -0.15}, "agreement": "The slab's 3 methods with dispersion agree on the sign, and span 0.01 eV, or 7% of r²SCAN+rVV10's value. RPBE, without dispersion, has the opposite sign to r²SCAN+rVV10.", "zero_point_term_to_add_eV": {"r²SCAN+rVV10": 0.02}}, {"quantity": "reaction energy", "definition": "The energy of the products apart less that of the reactants apart. It's negative where the step releases energy. The surface after was relaxed from this path's end, and may not be in its lowest form.", "eV": {"r²SCAN+rVV10": -1.49, "CCSD(T) on a cluster": -1.54, "HSE06-D3(BJ)": -1.36, "rev-vdW-DF2": -1.24, "RPBE": -1.14, "ωB97M-V on a cluster": -1.56, "r²SCAN+rVV10 on a finer k-mesh": -1.49}, "agreement": "The slab's 3 methods with dispersion agree on the sign, and span 0.25 eV, or 17% of r²SCAN+rVV10's value. RPBE, without dispersion, has the same sign as r²SCAN+rVV10.", "zero_point_term_to_add_eV": {"r²SCAN+rVV10": -0.13}}, {"quantity": "reaction energy before anything leaves", "definition": "The energy of the path's end less that of the reactants apart.", "eV": {"r²SCAN+rVV10": -1.64, "CCSD(T) on a cluster": -1.7, "HSE06-D3(BJ)": -1.52, "rev-vdW-DF2": -1.38, "RPBE": -1.12, "ωB97M-V on a cluster": -1.71, "r²SCAN+rVV10 on a finer k-mesh": -1.64}, "agreement": "The slab's 3 methods with dispersion agree on the sign, and span 0.26 eV, or 16% of r²SCAN+rVV10's value. RPBE, without dispersion, has the same sign as r²SCAN+rVV10.", "zero_point_term_to_add_eV": {"r²SCAN+rVV10": -0.12}}, {"quantity": "desorption energy of what leaves", "definition": "The energy of the products apart less that of the path's end. It includes the surface's relaxation afterwards, and no barrier to it was searched for.", "eV": {"r²SCAN+rVV10": 0.15, "CCSD(T) on a cluster": 0.15, "HSE06-D3(BJ)": 0.16, "rev-vdW-DF2": 0.15, "RPBE": -0.03, "ωB97M-V on a cluster": 0.16, "r²SCAN+rVV10 on a finer k-mesh": 0.15}, "agreement": "The slab's 3 methods with dispersion agree on the sign, and span 0.01 eV, or 7% of r²SCAN+rVV10's value.", "zero_point_term_to_add_eV": {"r²SCAN+rVV10": -0.01}}], "rate_constants": {"about": "log₁₀ of rates in s⁻¹ over one saddle at one site, by harmonic transition-state theory. Each takes its method's energies, and r²SCAN+rVV10's quantum vibrations of the atoms that the zero-point terms cover, with those under 50 cm⁻¹ raised to that. The spread is that of the methods with dispersion. It isn't the whole error, since tunnelling, other paths, anharmonic motion and the other atoms' entropy are left out. None is given where a barrier is too low for the theory, or from a molecule that the method binds by under 3kT. They haven't been checked against measurements, and aren't rates of growth or etching.", "tables": [{"of": "From the gas over the saddle. It's for a free site and an ideal gas at 1 Torr, and holds while adsorbed molecules mostly desorb again. None is given where they would mostly fill the site.", "rates": [{"celsius": 25, "log10_per_second": {"r²SCAN+rVV10": -8.0, "CCSD(T) on a cluster": -14.8, "HSE06-D3(BJ)": -11.3, "rev-vdW-DF2": -5.4, "RPBE": -12.4, "ωB97M-V on a cluster": -11.7}, "spread_in_decades": 9.4}, {"celsius": 250, "log10_per_second": {"r²SCAN+rVV10": -3.2, "CCSD(T) on a cluster": -7.1, "HSE06-D3(BJ)": -5.1, "rev-vdW-DF2": -1.8, "RPBE": -5.7, "ωB97M-V on a cluster": -5.4}, "spread_in_decades": 5.3}, {"celsius": 600, "log10_per_second": {"r²SCAN+rVV10": -0.4, "CCSD(T) on a cluster": -2.8, "HSE06-D3(BJ)": -1.6, "rev-vdW-DF2": 0.4, "RPBE": -1.9, "ωB97M-V on a cluster": -1.7}, "spread_in_decades": 3.2}]}, {"of": "From the path's start over the saddle. The molecule can desorb instead, so this doesn't rank gases by how readily they react.", "rates": [{"celsius": 25, "log10_per_second": {"r²SCAN+rVV10": 0.1, "CCSD(T) on a cluster": -6.6, "HSE06-D3(BJ)": -3.2, "rev-vdW-DF2": 2.8, "RPBE": null, "ωB97M-V on a cluster": -3.4}, "spread_in_decades": 9.4}]}, {"of": "Backwards from the path's end over the saddle. The molecule can desorb instead, so this doesn't rank gases by how readily they react.", "rates": [{"celsius": 25, "log10_per_second": {"r²SCAN+rVV10": -27.8, "CCSD(T) on a cluster": -35.7, "HSE06-D3(BJ)": -29.3, "rev-vdW-DF2": -21.0, "RPBE": null, "ωB97M-V on a cluster": -32.9}, "spread_in_decades": 14.7}, {"celsius": 250, "log10_per_second": {"r²SCAN+rVV10": null, "CCSD(T) on a cluster": -15.5, "HSE06-D3(BJ)": -11.8, "rev-vdW-DF2": null, "RPBE": null, "ωB97M-V on a cluster": -13.9}}]}]}, "notes": ["A separate search over sites and conformers found no product of this equation alone that lies more than 0.05 eV below this path's."], "states": {"about": "All of these are r²SCAN+rVV10's, unless a key names another method. An atom's number is its place in the cell, and a bonded neighbour is any atom within about 1.3 times the sum of the covalent radii, which at a saddle can be a mere contact. Energies count from the surface before the step, with any arriving gas far away. An imaginary wavenumber is from DFT's curvature along a direction that the optimiser's model gave, so its size is roughly a lower limit. Stiff vibrations are the harmonic ones above 1300 cm⁻¹, of the atoms around the reacting bonds alone. An atom's moment is that within its Voronoi cell. A slab's gap and edges are those of the whole thin slab at its k-points, surface states and underside included, so they aren't the material's own. Where a molecule has no bound empty level, its LUMO is a state of its box. The dipole is the whole cell's, and is positive where its positive end is on top. Bader's charges are from VASP's smooth valence density, in basins that critic2 found, and in tests lay up to 0.23 e from those of our DFT code (about 6% of Si's, and 10% of H's). ", "in_order": [{"state": "the surface before the step", "is": "a minimum", "bonded_neighbours_Å": {"Si85": "C82 1.88, C73 1.88, C83 1.88"}, "bader_charges_e": {"Si85": 2.06}, "moments_muB": {"cell": 1.0, "Si85": 0.64}, "gap_eV": {"r²SCAN+rVV10": 1.74, "HSE06-D3(BJ)": 2.21}, "band_edges_from_the_vacuum_eV": {"r²SCAN+rVV10": {"highest_filled": -5.37, "lowest_empty": -3.63}, "HSE06-D3(BJ)": {"highest_filled": -5.63, "lowest_empty": -3.42}}, "dipole_e_Å": -1.04}, {"state": "the arriving gas", "is": "a molecule of CH₂F₂", "lengths_Å": {"F123–C120": 1.36}, "stiff_vibrations_per_cm": [1437, 1518, 3028, 3103], "bonded_neighbours_Å": {"C120": "H121 1.09, H122 1.09, F123 1.36, F124 1.36", "F123": "C120 1.36"}, "bader_charges_e": {"C120": 1.16, "F123": -0.67}, "homo_lumo_gap_eV": {"r²SCAN+rVV10": 8.4, "HSE06-D3(BJ)": 9.16}}, {"state": "the path's start", "is": "a minimum", "energy_eV": -0.15, "lengths_Å": {"Si85–F123": 3.77, "F123–C120": 1.36}, "stiff_vibrations_per_cm": [1435, 1512, 3026, 3103], "bonded_neighbours_Å": {"Si85": "C83 1.88, C82 1.88, C73 1.88", "C120": "H121 1.09, H122 1.09, F124 1.36, F123 1.36", "F123": "C120 1.36"}, "bader_charges_e": {"Si85": 2.07, "C120": 1.16, "F123": -0.68, "sum over the atoms from the gas": -0.02}, "moments_muB": {"cell": 1.0, "Si85": 0.63}, "gap_eV": {"r²SCAN+rVV10": 1.71, "HSE06-D3(BJ)": 2.18}, "dipole_e_Å": -0.91}, {"state": "the saddle", "is": "a saddle", "energy_eV": 0.64, "lengths_Å": {"Si85–F123": 2.11, "F123–C120": 1.64}, "angles_deg": {"C120–F123–Si85": 168}, "imaginary_wavenumber_per_cm": 696, "stiff_vibrations_per_cm": [1483, 3097, 3230], "bonded_neighbours_Å": {"Si85": "C83 1.87, C82 1.87, C73 1.87, F123 2.11", "C120": "H121 1.09, H122 1.09, F124 1.33, F123 1.64", "F123": "C120 1.64, Si85 2.11"}, "bader_charges_e": {"Si85": 2.43, "C120": 0.81, "F123": -0.67}, "moments_muB": {"cell": 1.0, "Si85": 0.33, "C120": 0.22}, "gap_eV": {"r²SCAN+rVV10": 0.74, "HSE06-D3(BJ)": 1.0}, "dipole_e_Å": -0.72}, {"state": "the path's end", "is": "a minimum", "energy_eV": -1.64, "lengths_Å": {"Si85–F123": 1.61, "F123–C120": 3.47}, "stiff_vibrations_per_cm": [1450, 3120, 3287], "bonded_neighbours_Å": {"Si85": "F123 1.61, C83 1.86, C82 1.86, C73 1.86", "C120": "H121 1.08, H122 1.08, F124 1.34", "F123": "Si85 1.61"}, "bader_charges_e": {"Si85": 2.91, "C120": 0.51, "F123": -0.86}, "moments_muB": {"cell": 1.0, "C120": 0.72}, "gap_eV": {"r²SCAN+rVV10": 1.88, "HSE06-D3(BJ)": 2.77}, "dipole_e_Å": -1.12}, {"state": "the surface after the step", "is": "a minimum", "lengths_Å": {"Si85–F123": 1.61}, "bonded_neighbours_Å": {"Si85": "F123 1.61, C82 1.86, C73 1.86, C83 1.86", "F123": "Si85 1.61"}, "bader_charges_e": {"Si85": 2.92, "F123": -0.86}, "gap_eV": {"r²SCAN+rVV10": 2.82, "HSE06-D3(BJ)": 3.42}, "band_edges_from_the_vacuum_eV": {"r²SCAN+rVV10": {"highest_filled": -6.31, "lowest_empty": -3.49}, "HSE06-D3(BJ)": {"highest_filled": -6.71, "lowest_empty": -3.29}}, "dipole_e_Å": -1.14}, {"state": "the leaving gas", "is": "a molecule of CH₂F", "stiff_vibrations_per_cm": [1454, 3124, 3288], "bonded_neighbours_Å": {"C120": "H121 1.08, H122 1.08, F124 1.34"}, "bader_charges_e": {"C120": 0.58}, "moments_muB": {"molecule": 1.0, "C120": 0.72, "F124": 0.11}, "homo_lumo_gap_eV": {"r²SCAN+rVV10": 3.51, "HSE06-D3(BJ)": 4.29}}]}, "structures": {"about": "Positions in Å of the reacting groups and the atoms that hold them, with the vacuum along +z. The minima and saddles are r²SCAN+rVV10's. The slab is periodic in its plane, so two bonded atoms may be printed a cell apart.", "the path's start": "C73 -0.88 4.61 14.65; C82 -3.55 3.07 14.66; C83 -3.55 6.16 14.66; Si85 -2.66 4.61 15.26; C120 -5.18 5.12 19.43; H121 -5.13 4.68 20.43; H122 -6.04 4.80 18.84; F123 -4.04 4.79 18.76; F124 -5.22 6.48 19.54", "the saddle": "C73 -0.87 4.61 14.65; C82 -3.56 3.07 14.66; C83 -3.55 6.15 14.66; Si85 -2.66 4.61 15.23; C120 -3.56 4.82 18.84; H121 -2.93 4.13 19.40; H122 -4.62 4.59 18.73; F123 -3.00 4.65 17.31; F124 -3.33 6.09 19.14", "the path's end": "C73 -0.89 4.61 14.66; C82 -3.55 3.08 14.66; C83 -3.55 6.15 14.65; Si85 -2.66 4.61 15.23; C120 -4.57 5.97 19.40; H121 -3.94 5.27 18.87; H122 -5.51 5.74 19.87; F123 -2.66 4.61 16.84; F124 -4.43 7.25 19.03"}, "notes_on_the_results": {"doubts": ["It ends on a hexagonally stacked bilayer, which is one of this polytype's two sorts of terrace."]}, "run_times": ["search for the step's paths with the learned potential PET-MAD and D3(BJ) (124 atoms): 1,995 s on 16 vCPUs (AMD EPYC).", "starts for a second search with the learned potential PET-MAD and D3(BJ) (124 atoms): 424 s on 8 vCPUs (AMD EPYC).", "searches for saddles and their ends with a learned potential, and not DFT (124 atoms): 75 s on one shared H100.", "single points on a second search's paths with the learned potential PET-MAD and D3(BJ) (124 atoms): 67 s on 4 vCPUs (Intel Xeon).", "search for the lowest product with the learned potential PET-MAD and D3(BJ) (124 atoms): 173 s on 16 vCPUs (AMD EPYC).", "first guesses at the step's saddles with the learned potential PET-MAD and D3(BJ) (124 atoms): 344 s on 16 vCPUs (Intel Xeon).", "relaxations with a learned potential, and not DFT (120 atoms): 8 s on one shared H100.", "checks of the proposed structures with the learned potential PET-MAD and D3(BJ) (124 atoms): 44 s on 8 vCPUs (AMD EPYC).", "single points of a molecule or a capped cluster in HSE06-D3(BJ), ωB97M-V, r²SCAN+rVV10, in a triple-zeta basis, in PySCF, 7 runs (4 to 18 atoms): 27 to 223 s each on 8 vCPUs (AMD EPYC, Intel Xeon).", "CCSD(T) of a molecule or a capped cluster in a triple-zeta basis, with MP2 in a quadruple-zeta one, in PySCF, 4 runs (13 to 18 atoms): 183 to 1,775 s each on 16 vCPUs (AMD EPYC, Intel Xeon).", "CCSD(T) of a molecule or a capped cluster in a triple-zeta basis, with MP2 in a quadruple-zeta one, in PySCF, 3 runs (4 to 14 atoms): 20 to 95 s each on 8 vCPUs (AMD EPYC, Intel Xeon)."]}